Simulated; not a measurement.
{"formula": "Hf2TiBi2", "space_group": "Cmc2_1", "property": "orbital make-up of the electronic states", "method": {"name": "r²SCAN, with Löwdin's projections of the states", "program": "our DFT code", "known_error": "In our tests on 61 crystals, our DFT code and VASP agreed within 0.05 eV on a centre and 1 point on a share nine times in ten, but another choice of orbitals often changes a share by 10 to 60% of itself, and typically moves a centre by 0.1 eV, or by 0.3 for an early metal's d and 0.7 for a metal's p."}, "notes": ["Our DFT code projects the states on free atoms' orbitals, made orthogonal by Löwdin's method, and our own script averages over energy, so counts and shares are approximate.", "A shell's centre is the mean energy of the middle 80% of its filled states, over all its element's atoms, and its marks are the means around their 10% and 90% points. Its count includes its share of the bonds, so a formally empty shell has one too.", "Energies are from the Fermi level, and states are counted down to −17 eV. A shell may have gaps between its marks, so its centre is a mean and needn't be a level. Weight in a distant band can pull a mark far out, and the centre too.", "Densities of states are of both spins, and are converged to about 5%, except beside narrow peaks and in dips. Those at the Fermi level are averaged over about 0.1 eV, so beside a steep edge they take in its tail.", "The rest of the states lies in shells that aren't named, such as most elements' outer s, or in no orbital, as between the atoms. Most metals' empty p shells aren't projected on, so their neighbours' counts and shares take in part of that weight.", "These states are calculated without spin–orbit coupling, which would split Bi 6p and Hf 5d."], "caution": "The crystal's structure or ground state is in some doubt; see the notes after the results.", "structure": {"cell": {"a": 4.858, "b": 16.004, "c": 5.827}, "sites": [["Hf", "4a", 0, 0.0322, 0], ["Hf", "4a", 0, 0.1604, 0.4865], ["Ti", "4a", 0, 0.3738, 0.2772], ["Bi", "4a", 0, 0.2167, 0.9801], ["Bi", "4a", 0, 0.4372, 0.798]], "relaxed_in": "r²SCAN", "starting_structure": "a calculated one from the Alexandria database"}, "values": {"filled_shells": {"Hf 5d": {"electrons_per_atom": 3.2, "centre_eV": -2.03, "lower_mark_eV": -6.3, "upper_mark_eV": -0.3}, "Ti 3d": {"electrons_per_atom": 3.0, "centre_eV": -1.11, "lower_mark_eV": -3.8, "upper_mark_eV": -0.2}, "Bi 6s": {"electrons_per_atom": 1.6, "centre_eV": -11.67, "lower_mark_eV": -12.6, "upper_mark_eV": -8.6}, "Bi 6p": {"electrons_per_atom": 3.6, "centre_eV": -3.47, "lower_mark_eV": -5.5, "upper_mark_eV": -1.3}}, "states_at_the_fermi_level_per_eV_per_atom": 0.65, "mean_states_per_eV_per_atom_in_ranges_from_the_fermi_level": {"−1.5 to 0 eV": 0.78, "−0.3 to 0 eV": 0.87, "0 to 0.3 eV": 0.55, "0 to 1.5 eV": 0.71}, "shares_at_the_fermi_level_percent": {"Hf 5d": 42, "Ti 3d": 36, "Bi 6p": 12, "Bi 6s": 1, "the rest": 8}, "states_at_the_fermi_level_per_eV_per_atom_of_its_element": {"Hf 5d": 0.69, "Ti 3d": 1.18, "Bi 6s": 0.015, "Bi 6p": 0.2}}, "ground_state": {"method": "r²SCAN", "program": "our DFT code", "energy_above_hull_meV_per_atom": 77, "magnetic_order": "ferromagnetic", "kind_of_order_is_decided_in_this_method": false}, "notes_on_the_results": {"notes": ["Within 1.5 eV of the Fermi level the density of states, per eV and atom and averaged over about 0.1 eV, is highest (1.18) at the upper end of that range. Within 1.5 eV of the Fermi level it is lowest (0.46) at −0.95 eV.", "The remaining notes are on the crystal's structure and ground state.", "The magnetic order is undecided, since the lowest states are too close to rank with confidence. DFT often gives a metal weak moments that the real one lacks, so this one's may not be real."]}, "run_times": {"this_property": ["Our DFT code, r²SCAN single point with density of states (10 atoms, 384 k-points, 2,156-point k-mesh for the density of states, spin-polarised): 4.7 min on 16 vCPUs (Intel Xeon)."]}}